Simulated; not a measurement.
{"material": "amorphous SiO₂/largely crystalline HfO₂ with an oxide layer of 75% W and 25% Sr", "family": "dipole layers between amorphous silica and largely crystalline hafnia", "design": {"dopant": "W", "codopant": "Sr", "share": 25}, "added_cations_1e14_per_cm2": {"Sr": 1.81, "W": 5.44}, "method": "Learned potentials made this structure. NEP89 quenched the two films, and PET-MAD relaxed them, and then, with every mass set to 25 u, melted the middle of the stack at 5000 K, held it at 3200 K for 4.5 ps, cooled it to 1400 K in 9 ps and then to 100 K, and relaxed it. r²SCAN at 500 eV (PAW, Γ point, dipole correction) then relaxed it for up to 12 steps, towards 0.12 eV/Å. Atoms tagged 0 stayed where the potentials put them, and those tagged 2 moved as one body. The undoped stacks' and crystalline oxides' values were calculated beforehand in the DFT code, with the same PAW files. A threshold shift is the vacuum step of a blank, which is the same stack with a layer of HfO₂, less this stack's.", "check_against_measurements": "This method missed its check: for six elements, differences between mean shifts were 0.32 V off, where 0.25 was allowed and predicting no change gives 0.44. That supports a large change's direction, and not its size. The other quantities are unchecked. Measured with Sr alone, in other stacks: the most negative of five caps of unknown dose (Kirsch et al., Applied Physics Letters, 2008), whose shifts were 0.25 to 0.6 V in size (Sivasubramani et al., VLSI Symposium 2007). No measured shift was compared for W.", "limits": "There is no silicon channel, gate metal or fixed charge, and the layer was put at the interface by hand. The potentials have no explicit long-range electrostatics. PET-MAD's energies favour large dipoles more than r²SCAN's do, so it probably exaggerates differences between layers. The slab's free faces can set its gap. The melt's height is fixed by an assumed volume for each oxide, which the added thickness mostly repeats.", "note": "This is one small glass. Its step scatters from glass to glass by 0.6 to 1.2 V, depending on the layer, so only the mean of many is a prediction. A state's shares are as the DFT code divides it among the atoms, and another division would give other shares.", "zero_of_the_shifts": "The blank only adds HfO₂ to HfO₂, which should shift nothing, yet its vacuum step lies 0.26 ± 0.05 V from that of the stack with no layer, for an unknown cause. So the zero of these shifts is unsure by about that much, and those from the blank were mostly more negative than the measured ones.", "threshold_shift_of_all_cells_V": {"mean": -0.501, "standard_error": 0.077, "cells": 128, "mean_from_the_stack_with_no_layer": -0.236}, "r2SCAN": {"vacuum_step_hafnia_less_silica_eV": -1.596, "slab_gap_eV": 2.779, "highest_filled_state_shares": {"Si": 0.03, "O": 0.94, "Hf": 0.01, "W": 0.01, "Sr": 0.01}, "lowest_empty_state_shares": {"Si": 0.0, "O": 0.38, "Hf": 0.07, "W": 0.56, "Sr": 0.0}, "threshold_shift_V": 0.224, "largest_force_left_eV_per_angstrom": 0.088, "dopants": {"Sr": {"effective_coordination_number": 6.31, "oxygen_bond_angstrom": 2.554, "share_of_its_oxygens_on_Si": 0.08, "share_of_its_oxygens_on_Hf": 0.54}, "W": {"effective_coordination_number": 4.68, "oxygen_bond_angstrom": 1.85, "share_of_its_oxygens_on_Si": 0.11, "share_of_its_oxygens_on_Hf": 0.64}}, "Si_O_Si_bridges": 46, "oxygens_on_one_Si": 4, "O_O_bonds": 0}, "structure_from_the_learned_potentials": {"cell_angstrom": [10.5, 10.5, 30.0], "elements": "Si Si Si O Si O Si O O O O Si Si Si Si O O Si O Si Si O O Si O Si O O Si O O Si O Si O Si Si O Si Si Si O O O O O O O O Si O O O O Si O O O O O O O O O O O O O O O O O O Hf Hf O O O O O O O O O Hf O O O O O O O O Hf O O O Hf O Hf O O Hf O Hf Hf Hf O O O Hf O O Hf Hf O O Hf O O Hf Hf O O O Hf Hf O O Hf Hf O Hf O O O O Hf Hf O O Hf O O W O O O O O W O O O O O O W O O Sr O O W Sr W O O O O O W", "tags": "1011110001110111010111011010011010000100011100000101010010010000010101112111121121112221222121112212112211222222221122221121211112112121121212211111111111111111111111111111", "positions_angstrom": [[3.126, 7.025, 11.139], [4.583, 10.281, 6.056], [5.793, 6.05, 10.988], [0.771, 9.241, 9.424], [8.597, 8.614, 11.718], [8.429, 3.836, 10.004], [7.96, 3.932, 8.441], [3.571, 0.845, 5.298], [2.392, 4.998, 7.56], [1.76, 3.002, 12.269], [6.025, 6.862, 9.611], [7.796, 6.255, 13.331], [2.43, 1.911, 5.815], [1.932, 9.884, 10.409], [4.402, 3.333, 10.233], [2.938, 0.436, 9.646], [4.439, 0.126, 7.658], [1.817, 4.398, 11.376], [9.932, 1.533, 7.314], [9.826, 3.404, 10.662], [8.015, 0.317, 11.182], [4.618, 6.871, 11.769], [4.771, 2.489, 8.836], [0.788, 1.855, 11.562], [5.399, 4.543, 10.523], [3.667, 1.329, 8.46], [3.201, 6.55, 9.589], [2.744, 3.464, 5.386], [8.448, 7.494, 6.612], [8.367, 7.776, 13.062], [1.324, 0.347, 11.597], [3.612, 7.319, 6.343], [2.279, 5.861, 11.946], [7.721, 10.218, 5.874], [0.664, 5.128, 5.694], [2.115, 6.365, 8.391], [6.062, 6.389, 8.081], [9.119, 5.26, 13.449], [2.249, 4.91, 5.935], [8.604, 1.15, 8.168], [9.87, 1.815, 5.71], [2.887, 3.921, 10.216], [9.424, 7.787, 10.593], [7.098, 5.928, 11.888], [9.361, 3.34, 5.373], [0.924, 1.578, 5.245], [7.606, 2.42, 7.983], [9.434, 7.773, 7.89], [8.337, 8.736, 5.572], [10.308, 7.903, 9.245], [4.711, 6.505, 7.221], [4.572, 2.247, 11.432], [7.852, 10.403, 7.487], [7.276, 9.336, 10.998], [9.651, 4.77, 6.116], [9.295, 4.494, 7.689], [0.706, 6.56, 9.115], [6.132, 10.405, 5.529], [3.072, 6.178, 5.286], [0.266, 4.694, 10.954], [4.128, 8.732, 5.756], [7.008, 7.414, 7.306], [8.808, 6.131, 5.782], [6.715, 4.896, 8.071], [2.352, 7.602, 7.352], [9.234, 10.11, 12.048], [8.712, 0.802, 5.131], [2.612, 8.579, 11.16], [2.51, 1.845, 7.442], [8.623, 0.866, 9.769], [6.849, 6.105, 14.588], [0.458, 2.363, 9.994], [8.639, 1.661, 24.796], [3.136, 6.856, 20.813], [8.394, 10.393, 20.753], [1.769, 6.912, 19.378], [1.091, 8.332, 17.399], [8.608, 3.412, 22.841], [4.534, 8.386, 17.943], [4.919, 3.526, 19.35], [0.954, 8.647, 24.869], [4.521, 8.614, 21.075], [9.798, 1.569, 21.133], [1.971, 5.096, 21.088], [4.763, 5.149, 23.326], [8.642, 8.653, 24.805], [8.606, 10.4, 22.849], [2.826, 8.041, 15.718], [5.883, 3.402, 23.029], [3.393, 1.654, 24.808], [8.611, 6.911, 22.84], [4.436, 1.714, 21.162], [0.638, 6.906, 23.04], [3.31, 3.524, 20.68], [4.283, 6.279, 19.168], [10.193, 3.246, 19.41], [3.394, 8.644, 24.796], [7.352, 6.902, 24.422], [1.931, 1.731, 20.525], [10.018, 5.157, 23.327], [7.464, 3.011, 18.93], [6.753, 7.02, 19.267], [7.347, 3.407, 24.422], [3.359, 6.883, 22.848], [8.321, 6.908, 20.704], [3.167, 10.436, 20.707], [10.019, 8.652, 23.339], [3.353, 10.406, 22.851], [3.354, 3.394, 22.842], [3.392, 5.14, 24.802], [10.019, 1.655, 23.334], [0.952, 1.655, 24.864], [0.949, 5.155, 24.86], [7.35, 10.404, 24.43], [5.793, 8.856, 19.465], [9.738, 6.932, 19.295], [0.631, 3.405, 23.043], [2.103, 10.4, 24.439], [6.203, 8.65, 24.853], [0.632, 10.402, 23.056], [8.463, 3.302, 20.644], [5.979, 1.677, 19.383], [6.198, 5.153, 24.851], [4.515, 0.073, 19.253], [8.639, 5.161, 24.793], [0.619, 5.213, 19.53], [3.019, 9.439, 17.202], [7.278, 8.687, 21.015], [9.682, 5.127, 21.135], [2.102, 6.897, 24.433], [0.597, 8.57, 19.529], [2.012, 8.713, 21.022], [4.762, 1.654, 23.332], [9.787, 8.724, 21.153], [6.2, 1.66, 24.855], [8.995, 4.898, 16.303], [7.191, 5.047, 20.596], [4.77, 8.648, 23.329], [2.365, 3.641, 16.808], [5.878, 10.404, 23.045], [0.524, 6.494, 14.97], [2.103, 3.401, 24.43], [5.884, 6.899, 23.031], [4.55, 5.159, 21.247], [5.764, 5.278, 19.268], [5.823, 3.658, 13.414], [7.235, 1.617, 21.037], [7.029, 1.33, 11.98], [4.064, 3.033, 16.039], [4.074, 1.362, 13.886], [0.509, 1.511, 19.326], [7.09, 10.378, 19.128], [6.324, 1.435, 14.718], [0.785, 5.494, 17.472], [9.896, 0.012, 19.17], [0.98, 1.969, 17.709], [1.893, 10.224, 18.993], [4.689, 1.13, 15.809], [6.047, 5.199, 17.541], [1.014, 3.716, 15.313], [6.858, 3.592, 15.964], [2.322, 3.914, 18.869], [4.77, 9.828, 15.839], [9.805, 4.289, 14.904], [5.093, 7.011, 15.862], [5.583, 2.008, 13.018], [2.955, 0.842, 16.544], [5.726, 1.534, 17.262], [8.915, 2.819, 14.742], [9.756, 2.403, 12.007], [2.995, 5.548, 16.264], [1.543, 6.764, 16.337]]}, "structure_after_r2SCAN": {"cell_angstrom": [10.5, 10.5, 30.0], "elements": "Si Si Si O Si O Si O O O O Si Si Si Si O O Si O Si Si O O Si O Si O O Si O O Si O Si O Si Si O Si Si Si O O O O O O O O Si O O O O Si O O O O O O O O O O O O O O O O O O Hf Hf O O O O O O O O O Hf O O O O O O O O Hf O O O Hf O Hf O O Hf O Hf Hf Hf O O O Hf O O Hf Hf O O Hf O O Hf Hf O O O Hf Hf O O Hf Hf O Hf O O O O Hf Hf O O Hf O O W O O O O O W O O O O O O W O O Sr O O W Sr W O O O O O W", "tags": "1011110001110111010111011010011010000100011100000101010010010000010101112111121121112221222121112212112211222222221122221121211112112121121212211111111111111111111111111111", "positions_angstrom": [[3.136, 7.028, 11.134], [4.583, 10.281, 6.056], [5.805, 6.057, 10.984], [0.776, 9.239, 9.422], [8.624, 8.604, 11.712], [8.442, 3.832, 9.999], [7.96, 3.932, 8.441], [3.571, 0.845, 5.298], [2.392, 4.998, 7.56], [1.778, 3.008, 12.254], [6.028, 6.868, 9.608], [7.856, 6.241, 13.3], [2.43, 1.911, 5.815], [1.936, 9.884, 10.404], [4.415, 3.336, 10.227], [2.939, 0.439, 9.646], [4.439, 0.126, 7.658], [1.838, 4.402, 11.361], [9.932, 1.533, 7.314], [9.848, 3.412, 10.646], [8.05, 0.298, 11.161], [4.63, 6.876, 11.764], [4.771, 2.489, 8.836], [0.808, 1.863, 11.541], [5.411, 4.548, 10.525], [3.667, 1.329, 8.46], [3.202, 6.55, 9.587], [2.744, 3.464, 5.386], [8.448, 7.494, 6.612], [8.419, 7.767, 13.058], [1.328, 0.35, 11.59], [3.612, 7.319, 6.343], [2.3, 5.859, 11.943], [7.721, 10.218, 5.874], [0.664, 5.128, 5.694], [2.115, 6.365, 8.391], [6.062, 6.389, 8.081], [9.179, 5.243, 13.366], [2.249, 4.91, 5.935], [8.604, 1.15, 8.168], [9.87, 1.815, 5.71], [2.904, 3.926, 10.204], [9.438, 7.775, 10.586], [7.122, 5.951, 11.868], [9.361, 3.34, 5.373], [0.924, 1.578, 5.245], [7.606, 2.42, 7.983], [9.434, 7.773, 7.89], [8.337, 8.736, 5.572], [10.316, 7.902, 9.237], [4.711, 6.505, 7.221], [4.599, 2.247, 11.419], [7.852, 10.403, 7.487], [7.3, 9.324, 10.998], [9.651, 4.77, 6.116], [9.295, 4.494, 7.689], [0.707, 6.558, 9.111], [6.132, 10.405, 5.529], [3.072, 6.178, 5.286], [0.29, 4.701, 10.935], [4.128, 8.732, 5.756], [7.008, 7.414, 7.306], [8.808, 6.131, 5.782], [6.715, 4.896, 8.071], [2.352, 7.602, 7.352], [9.261, 10.1, 12.036], [8.712, 0.802, 5.131], [2.621, 8.582, 11.157], [2.51, 1.845, 7.442], [8.659, 0.851, 9.759], [6.946, 6.07, 14.576], [0.48, 2.374, 9.975], [8.77, 1.699, 24.684], [3.27, 6.895, 20.696], [8.522, 10.428, 20.64], [1.892, 6.939, 19.275], [1.185, 8.352, 17.307], [8.739, 3.45, 22.729], [4.592, 8.424, 17.879], [5.056, 3.56, 19.252], [1.085, 8.685, 24.757], [4.653, 8.642, 20.969], [9.937, 1.597, 21.023], [2.109, 5.134, 20.989], [4.894, 5.187, 23.214], [8.773, 8.691, 24.693], [8.737, 10.438, 22.737], [2.92, 8.053, 15.622], [6.014, 3.441, 22.917], [3.524, 1.692, 24.696], [8.742, 6.949, 22.728], [4.564, 1.754, 21.056], [0.769, 6.944, 22.928], [3.445, 3.56, 20.574], [4.398, 6.281, 19.038], [10.31, 3.284, 19.322], [3.525, 8.682, 24.684], [7.483, 6.94, 24.31], [2.064, 1.768, 20.416], [10.15, 5.195, 23.215], [7.596, 3.045, 18.816], [6.87, 7.056, 19.168], [7.478, 3.445, 24.31], [3.49, 6.921, 22.736], [8.448, 6.947, 20.594], [3.292, 10.474, 20.602], [10.15, 8.69, 23.227], [3.484, 10.444, 22.739], [3.485, 3.432, 22.73], [3.523, 5.178, 24.69], [10.15, 1.693, 23.222], [1.083, 1.693, 24.752], [1.08, 5.193, 24.748], [7.481, 10.442, 24.318], [5.914, 8.898, 19.363], [9.86, 6.964, 19.193], [0.762, 3.443, 22.931], [2.234, 10.439, 24.327], [6.334, 8.688, 24.741], [0.763, 10.44, 22.944], [8.589, 3.343, 20.533], [6.106, 1.706, 19.286], [6.329, 5.192, 24.739], [4.65, 0.111, 19.171], [8.77, 5.199, 24.681], [0.751, 5.242, 19.443], [3.109, 9.47, 17.085], [7.4, 8.732, 20.906], [9.809, 5.173, 21.032], [2.233, 6.935, 24.321], [0.726, 8.596, 19.423], [2.144, 8.744, 20.907], [4.893, 1.692, 23.22], [9.911, 8.759, 21.038], [6.331, 1.698, 24.743], [9.131, 4.893, 16.208], [7.321, 5.08, 20.484], [4.901, 8.686, 23.217], [2.455, 3.669, 16.718], [6.009, 10.442, 22.933], [0.622, 6.492, 14.877], [2.234, 3.439, 24.318], [6.015, 6.937, 22.919], [4.688, 5.203, 21.136], [5.893, 5.308, 19.16], [5.952, 3.694, 13.331], [7.369, 1.659, 20.932], [7.085, 1.34, 11.934], [4.188, 3.093, 15.994], [4.137, 1.444, 13.863], [0.634, 1.544, 19.224], [7.216, 10.415, 19.025], [6.404, 1.446, 14.647], [0.888, 5.502, 17.382], [10.014, 0.062, 19.047], [1.053, 2.014, 17.599], [2.0, 10.273, 18.901], [4.751, 1.199, 15.742], [6.19, 5.219, 17.44], [1.144, 3.726, 15.196], [7.04, 3.538, 15.964], [2.442, 3.928, 18.781], [4.821, 9.887, 15.774], [9.921, 4.282, 14.802], [5.186, 7.026, 15.803], [5.668, 2.048, 12.971], [3.026, 0.905, 16.491], [5.843, 1.56, 17.182], [9.058, 2.79, 14.683], [9.785, 2.415, 11.989], [3.09, 5.574, 16.187], [1.636, 6.783, 16.246]]}, "run_times": ["melt and quench of 2 cells with the learned potential PET-MAD, 64 runs (172 atoms): 2,326 to 5,954 s each on 4 vCPUs (AMD EPYC, Intel Xeon).", "r²SCAN relaxation, 128 runs (172 atoms): 147 to 1,812 s each on 16 vCPUs (AMD EPYC, Intel Xeon).", "HSE06 single point, 4 runs (172 atoms): 486 to 867 s each on 16 vCPUs (AMD EPYC, Intel Xeon)."]}